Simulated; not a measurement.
{"formula": "BiCuO2", "space_group": "R-3m", "property": "electric field gradients and quadrupole couplings", "method": {"name": "r²SCAN", "program": "dft", "known_error": "In our tests on 74 crystals, 83 quadrupole couplings of various elements lay typically 10% from the measured ones, and within 25% four times in five, though small ones can be far off."}, "notes": ["The gradients are for atoms at rest. Vzz is the tensor's principal value of largest size. A coupling is the size of eQVzz/h, for the isotope's tabulated quadrupole moment Q (Stone, IAEA, INDC(NDS)-0833, 2021, and for Bi arXiv:2503.19488). The gradients are calculated with harder PAW data than usual, which can change the gradients at elements other than Bi by about a tenth.", "Spin–orbit coupling is left out, which can move the gradients at and beside Bi. In our tests it moved some heavy elements' by next to nothing, and Bi's in Bi₂Se₃ by over half.", "The remaining notes are on the crystal's structure and ground state.", "r²SCAN binds monovalent Cu in oxides too weakly against divalent Cu and the metal, by about 0.1 eV for each Cu atom in our test against measurement. So it makes Cu₂O unstable against CuO and Cu, though the real one is stable.", "r²SCAN puts Cu's and Ag's filled d levels too high, so such a compound's gap is typically 0.8 to 1.5 eV too narrow, and can close.", "With spin–orbit coupling a gap in r²SCAN is usually too narrow, so it needn't be nearer the real one than the gap without."], "caution": "The crystal's structure or ground state is in some doubt; see the notes after the results.", "values": {"sites": {"Bi": {"Vzz_1e21_V_per_m2": 17.5, "asymmetry": 0.0, "Vzz_axis": "along c", "isotope": "209Bi", "quadrupole_coupling_size_MHz": 179, "highest_NQR_line_MHz": 29.8}, "Cu": {"Vzz_1e21_V_per_m2": -9.27, "asymmetry": 0.0, "isotope": "63Cu", "quadrupole_coupling_size_MHz": 49.3, "highest_NQR_line_MHz": 24.6}, "O": {"Vzz_1e21_V_per_m2": 2.07, "asymmetry": 0.0, "isotope": "17O", "quadrupole_coupling_size_MHz": 1.28, "highest_NQR_line_MHz": 0.384}}}, "structure": {"cell": {"a": 3.719, "c": 17.231}, "sites": [["Bi", "3a", 0, 0, 0], ["Cu", "3b", 0, 0, 0.5], ["O", "6c", 0, 0, 0.3955]], "relaxed_in": "r²SCAN", "starting_structure": "a calculated one from the Alexandria database"}, "ground_state": {"method": "r²SCAN", "program": "dft", "energy_above_hull_meV_per_atom": 141, "magnetic_order": "none"}, "notes_on_the_results": {"notes": ["By Löwdin's projections, Bi's p orbital along the axis of Vzz holds 0.54 electrons, and the two across it 0.54 each on average. These counts move charge from anions to cations, so they compare only between sites with like neighbours, and to about 0.03 electron. In our tests an imbalance of under 0.2 electron followed the gradient poorly.", "The remaining notes are on the crystal's structure and ground state.", "Another structure of this formula, one from the Materials Project in space group P2_1/m, lies 92 meV per atom below the crystal."]}, "run_times": {"this_property": ["r²SCAN single point with electric field gradients (4 atoms, 675 k-points, 800 eV cutoff): 5 s on 4 vCPUs (AMD EPYC).", "r²SCAN single point (4 atoms, 675 k-points): 3 s on 4 vCPUs (AMD EPYC).", "Together these used 32 vCPU-seconds."]}}